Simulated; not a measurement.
{"formula": "ZnSiF6", "space_group": "R-3", "property": "electronic permittivity and Born charges", "method": {"name": "HSE06 perturbation theory, with the ions held, on the structure from r²SCAN", "program": "dft", "known_error": "In our tests of HSE06 on 19 crystals without moments, the electronic permittivity was typically 2% from the measured one, and at worst 35% too low."}, "notes": ["The indices and the reflectance, at normal incidence, hold well below the gap and above the vibrations, and the polarisability is by Clausius and Mossotti's relation. A single permittivity is a mean over directions, and the single index and the reflectance follow from the mean electronic permittivity. The principal indices are listed lowest first, and the birefringence is their spread.", "Tensors have x along a and y in the plane of a and b, and a Born tensor is that of the atom at its site's listed position, with a row for each direction of the field.", "The structure's stability wasn't tested in HSE06.", "The remaining notes are on the crystal's structure and ground state.", "The gap of a halide in r²SCAN is typically 25 to 35% too narrow, by our tests."], "structure": {"cell": {"a": 4.873, "c": 12.89}, "sites": [["Zn", "3a", 0, 0, 0], ["Si", "3b", 0, 0, 0.5], ["F", "18f", 0.0342, 0.4015, 0.2424]], "relaxed_in": "r²SCAN", "starting_structure": "a calculated one, made by putting other elements into a structure from the Materials Project or the Crystallography Open Database and relaxing it with the learned potential PET-OMat"}, "values": {"electronic_permittivity": 2.04, "refractive_index": 1.43, "principal_refractive_indices": [1.428, 1.428, 1.434], "birefringence": 0.006, "reflectance_below_the_gap": 0.031, "electronic_polarisability_Å3_per_formula_unit": 5.45, "electronic_permittivity_tensor": [[2.04, 0, 0], [0, 2.04, 0], [0, 0, 2.06]], "born_charges_e": [{"site": "Zn", "mean": 2.36, "tensor": [[2.34, -0.12, 0], [0.12, 2.34, 0], [0, 0, 2.41]]}, {"site": "Si", "mean": 3.72, "tensor": [[3.69, 0.3, 0], [-0.3, 3.69, 0], [0, 0, 3.78]]}, {"site": "F", "mean": -1.01, "tensor": [[-1.08, -0.3, 0.38], [-0.24, -0.93, 0.28], [0.37, 0.29, -1.03]]}]}, "ground_state": {"method": "r²SCAN", "program": "dft", "energy_above_hull_meV_per_atom": 0, "magnetic_order": "none"}, "run_times": {"this_property": ["HSE06 single point (8 atoms, 3×3×3 k-mesh): 6 s on 16 vCPUs (AMD EPYC).", "HSE06 DFPT permittivity and Born charges with their ground state (8 atoms, 3×3×3 k-mesh, 4×4×4 k-mesh for the field's response in a reduced basis, 8×8×8 k-mesh for the sum of the electric susceptibility, 3×3×3 k-mesh for the exact exchange in that response): 3.5 min on 16 vCPUs (AMD EPYC).", "Together these used 58 vCPU-minutes."]}}